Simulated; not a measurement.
{"formula": "ZrCoSi", "space_group": "Cmcm", "property": "magnetic ground state among collinear orders", "method": {"name": "r²SCAN", "program": "dft", "known_error": "On metals of V to Ni other than oxides and halides in our tests, it told rightly whether a magnet has a net moment or is an antiferromagnet in 82 of 96, made strong magnets' net moments 14% too large on average, and gave moments to 13 of 22 that have no magnetic order. Its competing phases and elements may have used any of our builds. Put on one zero, their energies agreed within 0.13 meV per atom in nine of ten, but about one magnetic run in fifty ended in another state."}, "notes": ["The moments are spins alone, and a site's is that within a sphere whose radius is about 0.4 of its atom's shortest bond.", "r²SCAN puts the magnetic metals Cr, Fe and Co too low in energy beside many of their compounds, so one that has been made can seem unstable, most of all where that element is among its competing phases.", "Plain r²SCAN's moments in the antiferromagnetic metals that we tested were about right where the measured ones are large, but 1 to 2 μB too high where those are about 2 μB or less. Plain r²SCAN also gives moments, small or large, to many metals that have no magnetic order."], "caution": "Some of these results are doubtful; see the notes after them.", "structure": {"cell": {"a": 3.511, "b": 9.704, "c": 5.168}, "sites": [["Zr", "4c", 0, 0.2997, 0.25], ["Co", "4a", 0, 0, 0], ["Si", "4c", 0, 0.5844, 0.25]], "relaxed_in": "r²SCAN", "starting_structure": "a calculated one from the Alexandria database"}, "values": {"magnetic_order": "antiferromagnetic", "kind_of_order_is_decided_in_this_method": true, "net_moment_μB_per_formula_unit": 0.0, "site_moments_μB": {"Co": [0.53, -0.53]}, "list_of_orders": [{"order": "the ground state's order (spins opposed in half of the Co–Co pairs at 2.58 Å)", "energy_meV_per_magnetic_atom": -1.1}, {"order": "spins opposed in all of the Co–Co pairs at 2.58 Å (0.4 μB on Co)", "energy_meV_per_magnetic_atom": -1.1}, {"order": "no moments", "energy_meV_per_magnetic_atom": 0}]}, "ground_state": {"method": "r²SCAN", "program": "dft", "energy_above_hull_meV_per_atom": 55}, "notes_on_the_results": {"notes": ["By their coarse meshes of k-points, the list's energies can be several meV off.", "The crystal lies 55 meV per atom above another structure of this formula, one from the Materials Project in space group Pnma.", "Spins are opposed in half of the Co–Co pairs at 2.58 Å and in all at 3.51 Å. The spins form (111) layers 1.4 Å apart, two up and two down. DFT often gives a metal weak moments that the real one lacks, so this one's may not be real.", "This is the lowest state found from 11 collinear starts. The list's distances and energies, per Co, are from rougher runs with fewer k-points, on the structure relaxed from parallel spins. With the two compared states relaxed and with the full k-points, this state lies 4.2 meV per Co below the state without moments."]}}